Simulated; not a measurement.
{"formula": "Sc6RuRh5", "space_group": "Cmmm", "property": "relaxed structure and formation energy", "method": {"name": "r²SCAN", "program": "dft", "known_error": "On alloys and other crystals with few anions or none in our tests, it missed measured formation enthalpies by 0.05 eV per atom and volumes by 1.5% on average. Its competing phases and elements may have used any of our builds. Put on one zero, their energies agreed within 0.13 meV per atom in nine of ten, but about one magnetic run in fifty ended in another state."}, "notes": ["A learned potential took the relaxation's first steps, and DFT finished it. No distortion of lower symmetry was looked for, except any that an order of spins or orbitals brings, so the crystal may be unstable against one.", "The hull is built from a list of measured and predicted phases of these elements, in the same method. Most of those were relaxed by a learned potential and then loosely by DFT, which in a few left the potential's cell as it was.", "In our tests the cohesive energies of 22 transition metals missed by 0.4 eV per atom on average, and a compound carries its elements' errors in proportion.", "The states at the Fermi level are averaged over about 0.1 eV.", "A label such as Sc1 counts that element's sites, in the structure's order.", "The formation energy is relative to hcp Sc (ferromagnetic in r²SCAN, unlike the real metal; the moments lower that metal by about 40 meV per Sc atom), hcp Ru and fcc Rh.", "Our list of phases has no other structure of this formula, so none was compared."], "structure": {"cell": {"a": 4.531, "b": 13.587, "c": 6.419}, "sites": [["Sc", "4k", 0, 0, 0.2474], ["Sc", "8n", 0, 0.3346, 0.2485], ["Ru", "2b", 0.5, 0, 0], ["Rh", "2c", 0.5, 0, 0.5], ["Rh", "4i", 0, 0.1672, 0], ["Rh", "4j", 0, 0.1672, 0.5]], "relaxed_in": "r²SCAN", "before_relaxation": {"source": "a calculated one from the Alexandria database", "space_group": "Cmmm", "cell": {"a": 4.564, "b": 13.722, "c": 6.418}, "sites": [["Sc", "4k", 0, 0, 0.2473], ["Sc", "8n", 0, 0.3346, 0.2485], ["Ru", "2b", 0.5, 0, 0], ["Rh", "2c", 0.5, 0, 0.5], ["Rh", "4i", 0, 0.1671, 0], ["Rh", "4j", 0, 0.1672, 0.5]]}}, "values": {"formation_energy_eV_per_atom": -1.016, "energy_above_hull_meV_per_atom": 0, "cohesive_energy_eV_per_atom": 5.82, "band_gap_eV": 0.0, "states_at_fermi_level_per_eV_per_atom": 0.24, "unenhanced_sommerfeld_coefficient_mJ_per_K2_per_mol_of_atoms": 0.56, "density_g_per_cm3": 7.44, "volume_Å3_per_atom": 16.46, "magnetic_order": "none", "dimensions_of_bonding": 3, "is_polar": false, "nearest_neighbours_Å": {"Sc–Ru": 2.76, "Sc–Rh": 2.77}, "neighbours": {"Sc1": "2 Ru at 2.77 Å, 6 Rh (2 at 2.77 and 4 at 2.79 Å) and 6 Sc (1 at 3.18, 4 at 3.19 and 1 at 3.24 Å)", "Sc2": "1 Ru at 2.76 Å, 7 Rh (3 at 2.77, 3 at 2.78 and 1 at 2.79 Å) and 6 Sc (3 at 3.19 and 3 at 3.23 Å)", "Ru": "8 Sc (4 at 2.76 and 4 at 2.77 Å) and 6 Rh at 3.21 Å", "Rh1": "8 Sc (4 at 2.77 and 4 at 2.79 Å), 4 Rh at 3.21 Å and 2 Ru at 3.21 Å", "Rh2": "8 Sc (6 at 2.77 and 2 at 2.78 Å), 4 Rh (2 at 3.19 and 2 at 3.21 Å) and 2 Ru at 3.21 Å", "Rh3": "8 Sc (4 at 2.78 and 4 at 2.79 Å) and 6 Rh (2 at 3.19 and 4 at 3.21 Å)"}, "lowest_mixture_of_other_formulas": [{"formula": "Sc4RuRh3", "space_group": "I4/mmm", "share_of_atoms": 0.667, "formation_energy_eV_per_atom": -0.98, "structure_is_by_analogy": true}, {"formula": "ScRh", "space_group": "Pm-3m", "share_of_atoms": 0.333, "formation_energy_eV_per_atom": -1.075, "structure_is_from": "the Materials Project"}], "energy_above_that_mixture_meV_per_atom": -5}, "notes_on_the_results": {"notes": ["The relaxed crystal is itself among the listed phases, one from Alexandria.", "No lower state came from starting with parallel spins."]}, "run_times": {"relaxation_and_ground_state": ["The learned potential PET-MAD, first guess at the structure, which DFT may not use (12 atoms): 13 s on 4 vCPUs (AMD EPYC).", "r²SCAN single point, 5 runs (12 atoms): from 12 s (160 k-points, light settings) to 27 s (432 k-points) on 4 vCPUs (AMD EPYC), summing to 1.8 min.", "r²SCAN relaxation (12 atoms, 192 k-points, 5 steps): 14 s on 16 vCPUs (AMD EPYC).", "r²SCAN single point with band energies (12 atoms, 216 k-points, bands at 214 k-points): 15 s on 16 vCPUs (AMD EPYC).", "Together these used 16 vCPU-minutes."]}}